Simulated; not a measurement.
{"formula": "Na4Sc3RuO8", "space_group": "R-3m", "property": "effective masses", "method": {"name": "r²SCAN without spin–orbit coupling or phonons, as the bare bands' conductivity masses, averaged over each edge's carriers at 300 K", "program": "The DFT code and BoltzTraP2 26.3.1"}, "notes": ["A carrier's mass is the harmonic mean over directions.", "The distance to the next band is the least at one k-point, among the states within 0.1 eV of the edge.", "The masses are averaged over magnetic domains.", "The moments are held in their order, which a real crystal may have lost at 300 K. Another order, even of nearly the same energy, can halve or double a heavy mass.", "The calculated cell is nearly 8 copies of a smaller one. That folds the bands, so the next band can be the same one, brought from another wavevector.", "The remaining notes are on the crystal's structure and ground state.", "r²SCAN can choose the wrong magnetic order, or give one to a crystal that really has none."], "caution": "Some of these results are doubtful; see the notes after them.", "values": {"electron_mass_mₑ": 11, "electron_masses_by_direction_mₑ": {"in the ab plane": 8.5, "along c": 24}, "electron_density_of_states_mass_mₑ": 9.4, "effective_density_of_conduction_states_at_300_K_per_cm3": 7.2e+20, "distance_to_the_next_conduction_band_of_its_spin_eV": 1.4, "hole_mass_mₑ": 4.2, "hole_masses_by_direction_mₑ": {"in the ab plane": 3.1, "along c": 15}, "hole_density_of_states_mass_mₑ": 4.5, "effective_density_of_valence_states_at_300_K_per_cm3": 2.4e+20, "distance_to_the_next_valence_band_of_its_spin_eV": 0.05}, "structure": {"cell": {"a": 6.239, "c": 16.195}, "sites": [["Na", "3a", 0, 0, 0], ["Na", "9e", 0.5, 0, 0], ["Sc", "9d", 0.5, 0, 0.5], ["Ru", "3b", 0, 0, 0.5], ["O", "6c", 0, 0, 0.2345], ["O", "18h", 0.1664, 0.8336, 0.5698]], "relaxed_in": "r²SCAN", "starting_structure": "a calculated one from the Alexandria database"}, "ground_state": {"method": "r²SCAN", "program": "dft", "energy_above_hull_meV_per_atom": 27, "magnetic_order": "antiferromagnetic"}, "notes_on_the_results": {"notes": ["The gap of these bands, 0.54 eV, is well under HSE06's, 2.12, but HSE06 can overstate the gaps of such compounds, so either may be the nearer.", "The real crystal may be a metal, without these band edges.", "The remaining notes are on the crystal's structure and ground state.", "Without a U, the gap in r²SCAN of a compound with moments on an open d shell can be several times too narrow.", "The ground state leaves out spin–orbit coupling, which is strong on Ru, and can change or remove the moments, and with them the order and any gap."], "on_the_method": {"known_error": "We have no test on magnets or on bands as narrow as its electrons' and holes', whose masses depend strongly on the functional, and whose real carriers often hop as small polarons."}}, "run_times": {"this_property": ["r²SCAN single point with band energies, 5 runs (32 atoms, 108 k-points, spin-polarised): from 70 s (bands at 48 k-points) to 3.7 min (bands at 320 k-points) on 16 vCPUs (Intel Xeon), summing to 12 min.", "BoltzTraP2, band interpolation and Boltzmann transport (32 atoms, 8 bands, 442 irreducible k-points): 4 s on 4 vCPUs (AMD EPYC).", "Together these used 3.2 vCPU-hours."]}}